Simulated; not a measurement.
{"formula": "KH2SCl", "space_group": "Pmma", "property": "Bader charges", "method": {"name": "r²SCAN+rVV10, with Bader's analysis of the density", "program": "our DFT code", "known_error": "In our tests on over 100 crystals, our DFT code's and VASP's mean charges of an element differed by 0.01 e in the median, and by about 0.3 e at most, in perchlorates, where our DFT code's match a calculation with all the electrons."}, "notes": ["A Bader charge is not an oxidation state: in a salt it's usually smaller, and in an alloy it also counts how the atoms share the space.", "Our own script averages the atoms' charges, and gives any maximum of the density on a bond between two like atoms of a non-metal or metalloid to those atoms.", "The remaining notes are on the crystal's structure and ground state.", "The gap in r²SCAN+rVV10 is typically 20 to 30% too narrow, by our tests."], "values": {"mean_charges_e": {"K": 0.86, "H": 0.06, "S": -0.16, "Cl": -0.81}, "mean_basin_volumes_Å3": {"K": 21.8, "H": 6.2, "S": 34.2, "Cl": 36.0}}, "structure": {"cell": {"a": 8.586, "b": 4.383, "c": 5.978}, "sites": [["K", "2a", 0, 0, 0], ["H", "4k", 0.25, 0.2221, 0.4234], ["S", "2e", 0.25, 0, 0.5812], ["Cl", "2f", 0.25, 0.5, 0.08]], "relaxed_in": "r²SCAN+rVV10", "starting_structure": "a calculated one, made by putting other elements into a structure from the Materials Project or the Crystallography Open Database and relaxing it with the learned potential PET-OMat"}, "ground_state": {"method": "r²SCAN+rVV10", "program": "our DFT code", "energy_above_hull_meV_per_atom": 39, "magnetic_order": "none"}, "notes_on_the_results": {"notes": ["The basins leave out 7% of the cell, where the density is under 0.001 electrons per bohr³."]}, "run_times": {"this_property": ["Our DFT code, r²SCAN+rVV10 single point with Bader charges (10 atoms, 180 k-points): 19 s on 4 vCPUs (Intel Xeon)."]}}